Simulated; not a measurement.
{"formula": "Tl2CaTa2O7", "space_group": "C2/m", "property": "refractive index and optical absorption", "method": {"name": "r²SCAN+rVV10 by independent particles, moved to HSE06's gap, without excitons, local fields, phonons or spin–orbit coupling", "program": "dft", "known_error": "In our tests on 54 crystals with direct gaps over 1.2 eV, it missed the refractive index measured below the gap by 3% on average, while Abbe numbers were about a quarter too high, and absorption near the edge was often only half the measured."}, "notes": ["If p, d or f levels of Tl form a band edge, spin–orbit coupling mixes them, which can brighten a weak or forbidden transition, though not one that parity forbids, and can shrink the spread between polarisations.", "The onsets share the error of HSE06's gap. In our tests on 25 oxides of early transition metals to which it gave 2 to 4 eV, HSE06 missed the measured gap, mostly an edge of absorption, by 0.4 eV on average, and was usually too wide.", "Coordinates of k are in the reciprocal axes of the conventional cell.", "The remaining notes are on the crystal's structure and ground state.", "The gap in r²SCAN+rVV10 is typically 20 to 30% too narrow, by our tests."], "caution": "Some of these results are doubtful; see the notes after them.", "structure": {"cell": {"a": 5.579, "b": 5.558, "c": 11.537, "beta": 100.86}, "sites": [["Tl", "4i", 0.1902, 0, 0.3963], ["Ca", "2a", 0, 0, 0], ["Ta", "4i", 0.4244, 0, 0.8192], ["O", "2b", 0, 0.5, 0], ["O", "4i", 0.3732, 0, 0.6538], ["O", "8j", 0.188, 0.2512, 0.8397]], "relaxed_in": "r²SCAN+rVV10", "starting_structure": "a calculated one from the Alexandria database"}, "values": {"refractive_index_at_long_wavelengths": 2.26, "electronic_permittivity": 5.1, "refractive_index_at_589_nm": 2.34, "refractive_index_at_589_nm_by_polarisation": {"at 43° from a": 2.29, "along b": 2.33, "at 33° from c": 2.4}, "birefringence_at_long_wavelengths": 0.1, "birefringence_at_589_nm": 0.117, "abbe_number": 20, "onset_of_direct_absorption_at_1_per_μm_eV": 3.95, "onset_above_band_gap_eV": 1.12, "onset_of_direct_absorption_at_10_per_μm_eV": 4.02, "direct_absorption_at_589_nm_per_μm": 0, "efficiency_of_an_ideal_solar_cell_0.5_μm_thick_by_direct_absorption_percent": 0.0}, "ground_state": {"method": "r²SCAN+rVV10", "program": "dft", "energy_above_hull_meV_per_atom": 20, "magnetic_order": "none"}, "notes_on_the_results": {"notes": ["Every transition is moved up by 0.88 eV, which makes the least direct gap 3.66 eV, as in HSE06. The band gap in HSE06 is 2.83 eV, and without phonons nothing is absorbed between the two.", "The transition across r²SCAN+rVV10's least direct gap, at the zone-boundary point k = (0, 0, 0.5), is forbidden or nearly so: its Kane energy 2|p|²/m is under 0.01 eV. The first transition at that point whose mean Kane energy is 1 eV or more lies 1.19 eV higher.", "Some polarisation reaches 1 per μm at 3.94 eV, and at 4.06 eV all of them do, a spread of 0.12 eV. The first polarisation lies at 23° from a and the last at 22° from c, 78° apart.", "Up to 11 eV, the mean ε₂, smoothed by 0.1 eV, has a peak of 7.8 at 7.1 eV.", "Sunlight (AM1.5G) offers 2.9 mA/cm² above the band gap of 2.83 eV, of which a film 500 nm thick on a mirror, with no reflection at its front, absorbs 0.0 by direct transitions. With only the radiative loss of a perfect absorber with that gap, a film's efficiency would be 0.0%. With so indirect a gap a real film also absorbs with a phonon's help, as silicon does, and could be far more efficient.", "Spin–orbit coupling, which is left out, narrows the least direct gap by 0.20 eV, and may move the onsets by as much.", "The remaining notes are on the crystal's structure and ground state.", "The crystal's strongest bonds, judged by their lengths, formed layers before its relaxation, and now form a three-dimensional network."]}, "run_times": {"this_property": ["HSE06 single point with band energies (12 atoms, 64 k-points, bands at 3 k-points): 19 s on 16 vCPUs (Intel Xeon).", "r²SCAN+rVV10 single point with independent-particle optics (12 atoms, 98 k-points, 105 bands, k·p interpolation between the k-points): 86 s on 4 vCPUs (Intel Xeon).", "r²SCAN+rVV10 single point with independent-particle optics (12 atoms, 98 k-points, 1 k-point for the optics, 35 empty bands): 26 s on 4 vCPUs (Intel Xeon).", "Together these used 13 vCPU-minutes."]}}